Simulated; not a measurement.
{"step": "SiH3SiH2* → SiH3* + SiH2*", "face": "NiSi(111)", "about": "Part of a network of reactions for the thermal atomic layer deposition of NiSi on itself. The slab was cut from the crystal at rev-vdW-DF2's lattice (a = 5.156, b = 3.364, c = 5.600 Å), and is 8.2 Å thick, with its lowest 57% of atoms held and Ni and Si outermost. In rev-vdW-DF2 it had the lowest surface energy, by only 1 to 3%, of 39 endings of 9 low-index faces that aren't polar, each in its smallest cell, at chemical potentials midway between those of the film's equilibria with its two neighbouring solids. In rev-vdW-DF2's tests of this slab with Cl, CO and an adatom, a finer k-mesh than the energies' moved an energy of adsorption by up to 0.01 eV (0.8%), a wider cell (where the site was the same) by 0.009 eV (0.7%), and more held layers by 0.03 eV (2.3%), where the percentages are of those energies' mean size.", "method": "Plane-wave PAW DFT in our DFT code. rev-vdW-DF2 made the structures and vibrations, from starts that learned potentials proposed, and r²SCAN+rVV10, optB88-vdW and RPBE are single points on those structures. optB88-vdW is close kin to rev-vdW-DF2, so their agreement shows little, and RPBE has no dispersion, so it binds large fragments too weakly. A star marks what is adsorbed. Each fragment is alone in its cell on a clean face, where a film that grows is crowded and rough. Energies are electronic, with no zero-point energy unless they say so. The slab is Ni42Si48, with its lowest 51 atoms held, in a cell of 1.16 nm² by 25 Å, with a dipole correction. Its k-mesh is 2×2 shifted for structures and 3×3 shifted for energies, which are extrapolated from a Gaussian smearing of 0.2 eV. Each energy had a search for lower electronic states. rev-vdW-DF2's also tested for a magnet, and the other methods have spin only where it found one. Wavenumbers are with the slab held still, so by the reduced mass the stretch of a bond to one of its atoms is too low, by up to about half where that atom is much the lighter. Reactants and products are each at their lowest found, and apart, from runs that aren't among those timed here. Atoms count as bonded within 1.22 times the sum of their covalent radii plus 0.1 Å, and hollows of different stacking aren't told apart.", "search": "The learned potential PET-MAD began 18 scans and 40 guesses with the bonds half made, and refined the lowest, which it also tried at 24 other places. Another learned potential climbed from 32 copies of the lowest tops. DFT tried 2 of the lowest paths, and a lower one may exist. Moves between sites and conformers are taken to be faster than the step. One calculator jumped between all these structures, which is the likely cause of any warning on its trajectory's energy.", "known_errors": ["Against 15 barriers of small molecules on Ru, Rh, Ir and NiAl, derived from measurements (three are those of functionals that match molecular beams, one of them RPBE), the mean absolute error was 0.41 eV (46% of the mean size) in rev-vdW-DF2, 0.50 (55%) in r²SCAN+rVV10, 0.35 (39%) in optB88-vdW and 0.16 (18%) in RPBE. On average rev-vdW-DF2 put the 7 from the gas 0.56 eV (77%) too low, the 5 splittings on the surface 0.29 eV (31%) too low and the 3 recombinations 0.28 eV (22%) too high. In rev-vdW-DF2, 29 differences between them of over 0.2 eV (0.87 on average) were 58% off, and 86% had the right sign. So rev-vdW-DF2 missed our pass mark (0.2 eV and 25%, with differences under 50% off and 85% right in sign). RPBE met it. Trends between faces are barely tested. No measured case had a halogen, a precursor or a large ligand, or was on Mo or a silicide.", "A random 162 steps were searched again on PET-MAD alone, about three times as hard and from another seed. In rev-vdW-DF2 its top was over 0.1 eV lower (about 14% of a typical barrier) in 24, and that much higher in 11. Only 10 of the lower ones were converged saddles that lead to the products, and those were at most 0.5 eV lower.", "As a test of the program alone, VASP made r²SCAN+rVV10 single points on the same structures for 1099 steps of smaller fragments without spin. Its barriers differed from our DFT code's by a mean 0.004 eV (0.6% of their mean size), and by at most 0.03."], "outcome": "The top is a saddle that was converged on DFT's forces, with a negative curvature along its mode. DFT relaxations from its two sides gave the structures before and after it. Those could stop at 0.05 eV/Å, so either may be a shelf and no true minimum.", "top_above_the_reactants_eV": {"rev-vdW-DF2": 0.11, "r²SCAN+rVV10": 0.06, "optB88-vdW": 0.29, "RPBE": 0.3, "range": "0.24 eV, 126% of their mean size (0.23 eV without RPBE)"}, "reaction_energy_eV": {"rev-vdW-DF2": -0.59, "r²SCAN+rVV10": -0.69, "optB88-vdW": -0.55, "RPBE": -0.55, "range": "0.14 eV, 24% of their mean size (0.14 eV without RPBE)", "signs": "agree"}, "rates": {"about": "By transition-state theory, at kT/h over the highest in free energy of the top and the two sides, with no tunnelling, diffusion or count of equivalent paths. Where two fragments meet, a constant is per site, and is to be multiplied by both coverages. The adsorbate's atoms vibrate harmonically on a rigid slab, with imaginary modes and those under 50 cm⁻¹ raised to that, which understates the entropy of what is loosely bound.", "°C": [200, 300, 400], "forward": {"rev-vdW-DF2_zero_point_change_to_the_top_eV": -0.03, "rev-vdW-DF2_prefactor_over_the_top_at_300_°C_per_s": "2.9e+11", "log10_rate_constant_per_s": {"rev-vdW-DF2": [10.5, 10.7, 10.8], "r²SCAN+rVV10": [11.1, 11.2, 11.2], "optB88-vdW": [8.6, 9.1, 9.5], "RPBE": [8.5, 9.0, 9.4], "range": [2.6, 2.2, 1.8], "range_without_RPBE": [2.5, 2.1, 1.7]}}, "backward": {"rev-vdW-DF2_zero_point_change_to_the_top_eV": -0.02, "rev-vdW-DF2_prefactor_over_the_top_at_300_°C_per_s": "1.0e+12", "log10_rate_constant_per_s": {"rev-vdW-DF2": [4.7, 6.0, 6.9], "r²SCAN+rVV10": [4.2, 5.6, 6.5], "optB88-vdW": [3.3, 4.8, 5.9], "RPBE": [3.1, 4.7, 5.8], "range": [1.6, 1.3, 1.1], "range_without_RPBE": [1.4, 1.2, 1.0]}}}, "in_rev-vdW-DF2": {"apart": {"SiH3SiH2*": "Si to 1 Si", "SiH2*": "Si to 2 Si", "SiH3*": "Si to 1 Si"}, "along_the_path": {"before": {"eV_against_the_top_on_the_structures_mesh": -0.03, "parting_Si1–Si4_Å": 2.92, "bonded": "Si to 1 Ni and 1 Si (×2)"}, "top": {"eV_against_the_top_on_the_structures_mesh": 0.0, "parting_Si1–Si4_Å": 3.02, "bonded": "Si to 1 Ni and 2 Si; Si to 1 Ni and 1 Si"}, "after": {"eV_against_the_top_on_the_structures_mesh": -0.7, "parting_Si1–Si4_Å": 5.38, "bonded": "Si to 2 Si; Si to 1 Si"}}, "at_the_top": {"bonds_to_the_slab_Å": {"Si1–Si(s)": [2.35, 2.93], "Si1–Ni(s)": [2.38], "Si4–Ni(s)": [2.38], "Si4–Si(s)": [2.72]}, "own_bonds_Å": {"Si1–H2": 1.5, "Si1–H3": 1.5, "Si4–H5": 1.5, "Si4–H6": 1.5, "Si4–H7": 1.52}, "bader_charge_e": 0.08, "bader_charges_e": {"Si1": 1.29, "H2": -0.63, "H3": -0.63, "Si4": 1.96, "H5": -0.64, "H6": -0.62, "H7": -0.64}, "work_function_eV": {"clean": 4.92, "with_it": 4.93}, "d_band_centre_of_the_bonded_atoms_when_clean_eV": -2.02, "largest_move_of_a_slab_atom_Å": 0.26, "wavenumbers_cm-1": "62 82 119 179 227 250 292 438 450 466 494 543 851 865 896 915 1973 2071 2082 2098 2110", "structure_Å": "Si1 0.00 0.00 1.43; H2 -0.44 -0.59 2.74; H3 0.88 1.17 1.77; Si4 -2.71 1.14 2.11; H5 -1.75 1.93 2.95; H6 -3.11 -0.05 2.93; H7 -3.97 1.99 2.02; Si(s) -0.02 2.06 -0.64; Si(s) -0.33 -1.60 -0.27; Ni(s) -1.85 0.46 0.00; Si(s) -2.43 2.66 -0.12"}}, "doubts": ["Some of these results are doubtful; see the notes after them."], "notes_on_the_results": {"doubts": ["On a rigid slab the saddle has no imaginary mode, so its lowest one is left out of the rates."]}, "run_times": ["a search for a fragment's poses with the learned potential PET-MAD (97 atoms): 269 s on 16 vCPUs (AMD EPYC).", "a search for a step's saddles with the learned potential PET-MAD (97 atoms): 2,151 s on 16 vCPUs (AMD EPYC).", "rev-vdW-DF2 search for a saddle and its ends in our DFT code, with the learned potential PET-MAD choosing the steps, 2 runs (97 atoms): 617 to 1,007 s each on 16 vCPUs (AMD EPYC).", "rev-vdW-DF2 relaxation of a slab in our DFT code (90 atoms): 40 s on 16 vCPUs (AMD EPYC).", "rev-vdW-DF2 single point on a slab in our DFT code, with a search for lower electronic states, 3 runs (90 to 97 atoms): 27 to 372 s each on 16 vCPUs (AMD EPYC, Intel Xeon).", "r²SCAN+rVV10 single point on a slab in our DFT code, with a search for lower electronic states, 2 runs (90 to 97 atoms): 126 to 177 s each on 16 vCPUs (AMD EPYC).", "optB88-vdW single point on a slab in our DFT code, with a search for lower electronic states, 2 runs (90 to 97 atoms): 44 to 83 s each on 16 vCPUs (AMD EPYC).", "RPBE single point on a slab in our DFT code, with a search for lower electronic states, 2 runs (90 to 97 atoms): 29 to 58 s each on 16 vCPUs (AMD EPYC).", "searches for saddles and their ends with a learned potential, and not DFT (97 atoms): 29 s on one shared H100.", "rev-vdW-DF2 force constants of an adsorbate by finite differences in our DFT code, 2 runs (97 atoms): 279 to 407 s each on 16 vCPUs (AMD EPYC)."]}